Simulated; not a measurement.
{"formula": "CuMnBr6", "space_group": "C2/m", "property": "magnetic ordering temperature, exchange couplings and magnons", "method": {"name": "r²SCAN+U+rVV10 (U = 3 eV on Cu and 1.7 eV on Mn) fit to collinear orders' energies, with a classical Monte Carlo", "program": "The DFT code and UppASD 6.0.2", "known_error": "On oxides and fluorides with a U it was mostly too low, and came within a quarter of the measured ordering temperature for 7 of 9 in our first test but only 1 of 11 in a second, where it gave 0.1 to 2 times the measured one, and it was far too high for a ferromagnetic iodide."}, "notes": ["These values belong to the calculated collinear order, which may well not be the real one, and another order would have others.", "The couplings are from the energies of collinear orders, with the relaxed crystal held. 22 runs were made, in cells of up to 32 atoms. The k-meshes have 24 to 96 points.", "The Curie–Weiss temperature is much rougher than an ordering temperature, and can have the wrong sign where couplings compete.", "With a U the couplings and magnons may still be too strong. Classical spins order too low, which can hide that in the temperature.", "The remaining notes are on the crystal's structure and ground state.", "In our tests on five chlorides and bromides, the gap in r²SCAN with a U was up to 1.5 eV too narrow.", "r²SCAN+U+rVV10 can choose the wrong magnetic order, or give one to a crystal that really has none.", "Where Cu is beyond divalent, the gap and the moments can be false: r²SCAN with a U gave both to LaCuO₃, whose films are paramagnetic metals (Wang et al., arXiv:2504.07369, 2025)."], "caution": "Some of these results are doubtful; see the notes after them.", "values": {"curie_temperature_K": null}, "structure": {"cell": {"a": 6.522, "b": 10.861, "c": 6.232, "beta": 98.6}, "sites": [["Cu", "2a", 0, 0, 0], ["Mn", "2c", 0, 0, 0.5], ["Br", "4i", 0.3312, 0, 0.75], ["Br", "8j", 0.1349, 0.1569, 0.2667]], "relaxed_in": "r²SCAN+U+rVV10 (U = 3 eV on Cu and 1.7 eV on Mn)", "starting_structure": "a calculated one from the Alexandria database"}, "ground_state": {"method": "r²SCAN+U+rVV10", "program": "dft", "energy_above_hull_meV_per_atom": 133, "magnetic_order": "ferrimagnetic", "kind_of_order_is_decided_in_this_method": false}, "notes_on_the_results": {"notes": ["The fit is too poor for any of the figures below to be given as a value. Such a misfit comes from couplings of more than two spins, from orbitals that are filled differently in different orders, or from longer couplings than could be fitted.", "They are fitted to E = −Σ J e·e over pairs of unit vectors, so a positive J favours parallel spins. There are 7 couplings, out to 6.5 Å, which take in those of longer bonds. Of the couplings, 6 are too small to tell from none, and taken as none. The fit misses the energies by 2.0 meV per spin, where those energies span 21 meV per spin. The spins are Cu 1.0 and Mn 3.0 μB, by the orders' net moments.", "The chief couplings in meV, each with the first atom's number of such neighbours and how their spins lie: Cu–Mn −9.2 (2 at 3.12 Å, opposed).", "All of one atom's couplings add up to: Cu +18.3, Mn +18.3 meV. In such a sum each counts as positive where it favours this order. In the model, parallel spins lie 18 meV per spin above this order, with the structure held.", "In the model this order is stable against every small turn, so no spiral, canting or other order lies lower.", "In a classical Monte Carlo (UppASD) it orders at 2.3 K, against 71 K in mean field. Its couplings of over a twentieth of the strongest join the spins only into chains. The Monte Carlo's figure then rests on what little holds the order together, and on the shape of the sample that was simulated, so it isn't given as a value. Whether and where the real crystal orders would also depend on quantum fluctuations and on the anisotropy, which is left out. The Curie–Weiss temperature is −43 K for these classical spins. In a ferrimagnet the Curie–Weiss temperature describes only the susceptibility far above the transition, and says little about the transition itself.", "Magnons, by UppASD's linear spin-wave theory without anisotropy: their band is 37 meV wide, and some spins twist almost freely, at least in one direction, so no stiffness is given for the long waves.", "With the same couplings, quantum spins that all had one S would have mean-field and Curie–Weiss temperatures (S + 1)/S times as large as these classical ones. But the model's moments differ in size, and if the real spins do too, no such factor holds.", "The remaining notes are on the crystal's structure and ground state.", "The magnetic order is undecided, since the lowest states are too close to rank with confidence.", "The gap depends on the order: in r²SCAN+U+rVV10 and on the same k-points, another state, with opposed spins and no net moment, has a gap that is 0.08 eV wider."]}, "run_times": {"this_property": ["r²SCAN+U+rVV10 single point, 2 runs (8 atoms, 96 k-points, spin-polarised): 30 to 32 s each on 4 vCPUs (Intel Xeon).", "r²SCAN+U+rVV10 single point, 20 runs (spin-polarised): from 8 s (16 atoms, 48 k-points) to 39 s (32 atoms, 24 k-points) on 16 vCPUs (Intel Xeon), summing to 7.6 min.", "UppASD, classical Heisenberg Monte Carlo temperature scan with the model's ground state and spin waves (2 spins and 2 couplings per cell, supercells of some thousands of spins): 33 s on 16 vCPUs (AMD EPYC).", "Together these used 2.2 vCPU-hours."]}}